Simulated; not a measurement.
{"formula": "IrS2", "space_group": "Pnma", "property": "relaxed structure and ground state", "method": {"name": "PBE", "program": "dft", "in_general": "The crystal is relaxed with density functional theory in a plane-wave PAW code, using PBE, a GGA functional, with spin. DFT starts from a learned potential's guess (PET-MAD or PET-OMat) where that lies near the starting structure, and from the starting structure too where the guess goes far. A few collinear magnetic orders are tried wherever a moment survives, and the relaxation keeps the starting symmetry unless such an order lowers it. All this is at 0 K, for perfectly ordered crystals, without zero-point energy, spin–orbit coupling, a Hubbard U or long-range dispersion forces."}, "structure": {"cell": {"a": 20.029, "b": 3.609, "c": 5.68}, "sites": [["Ir", "4c", 0.0775, 0.25, 0.0731], ["Ir", "4c", 0.304, 0.25, 0.0604], ["S", "4c", 0.1236, 0.25, 0.4538], ["S", "4c", 0.2627, 0.25, 0.6814], ["S", "4c", 0.3596, 0.25, 0.4367], ["S", "4c", 0.4911, 0.25, 0.7215]], "relaxed_in": "PBE", "starting_structure": "a measured one from the Crystallography Open Database", "before_relaxation": {"space_group": "Pnma", "cell": {"a": 19.791, "b": 3.567, "c": 5.624}, "sites": [["Ir", "4c", 0.0769, 0.25, 0.076], ["Ir", "4c", 0.3038, 0.25, 0.0599], ["S", "4c", 0.1247, 0.25, 0.4531], ["S", "4c", 0.2631, 0.25, 0.672], ["S", "4c", 0.3585, 0.25, 0.4388], ["S", "4c", 0.4908, 0.25, 0.727]]}}, "values": {"volume_Å3_per_atom": 17.11, "density_g_per_cm3": 8.29, "formation_energy_eV_per_atom": -0.411, "band_gap_eV": 0.48, "least_direct_gap_eV": 0.6, "magnetic_order": "none"}, "measured": ["Measured at an unlisted temperature: a = 19.791 Å, b = 3.567 Å and c = 5.624 Å (Jobic et al., Journal of Solid State Chemistry 89, 315, 1990; COD 1538595). The relaxed volume is 3.4% larger. In the measured cell, the relaxed fractional coordinates put every atom within 0.06 Å of its measured place."], "notes_on_the_results": {"notes": ["Relaxed IrS₂: space group Pnma, 24 atoms in the primitive cell, 17.11 Å³ per atom, 8.29 g/cm³", "Neighbours: Ir1 has 6 S at 2.33 to 2.42 Å [IrS₆ octahedron, angles 80 to 101°]. Ir2 has 6 S at 2.31 to 2.41 Å [IrS₆ octahedron, angles 81 to 100°]. S1 has 3 Ir (1 at 2.35 and 2 at 2.39 Å). S2 has 3 Ir (1 at 2.31 and 2 at 2.35 Å) and 1 S at 2.39 Å. S3 has 3 Ir (2 at 2.33 and 1 at 2.41 Å) and 1 S at 2.39 Å. S4 has 3 Ir (1 at 2.41 and 2 at 2.42 Å). The shortest Ir–Ir distance is 3.61 Å.", "Formation energy: −0.411 eV per atom, from fcc Ir (space group Fm-3m) and orthorhombic S₈ (space group Fddd).", "Magnetism: no moments survive from a start with parallel spins.", "Band gap (PBE): 0.48 eV, indirect, from a point near k = (0, 0.15, 0.17) to a point near k = (0, 0, 0.11). At their nearest, the two edges' k-points lie 0.27 Å⁻¹ apart. The least direct gap is 0.60 eV, at a point near k = (0, 0, 0.1). Here k is in the reciprocal axes of the conventional cell."]}, "run_times": {"this_calculation": ["PBE single point, 3 runs (24 atoms): from 26 s (120 k-points) to 41 s (24 k-points, spin-polarised) on 4 vCPUs (Intel Xeon), summing to 1.7 min.", "PBE relaxation (24 atoms, 48 k-points, 8 steps): 31 s on 16 vCPUs (AMD EPYC).", "PBE single point with band energies, 2 runs (24 atoms, 56 k-points): 6 s (bands at 32 k-points) and 25 s (bands at 82 k-points) on 16 vCPUs.", "PBE single point with band energies, 2 runs (24 atoms, 56 k-points, bands at 7 k-points): 19 to 22 s each on 4 vCPUs (Intel Xeon).", "Together these used 26 vCPU-minutes."]}}